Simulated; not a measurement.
{"formula": "Sr3AlAs3", "space_group": "Cmce", "property": "point defect", "of": {"defect": "Si on Al's site"}, "method": {"name": "HSE06 supercell at one k-point, with the atoms held where r²SCAN+rVV10 left them after a search in PBEsol, and corrected for its size", "program": "VASP 6.6.1, with our DFT code for the band gap and the permittivities, and pydefect 0.10.1 for the correction"}, "notes": ["Charges from +1 to −1 were calculated, in a supercell of 56 atoms whose images lie 10.1 Å apart. There, at one mean-value k-point, away from Γ, VASP relaxed ten defect structures with PBEsol, and then, with r²SCAN+rVV10, the best at each charge that the defect held. A relaxation stops, often at its first step in the second functional, once it is predicted to gain under 4 meV more in the first or 8 meV in the second, and that gain is counted. One that runs out of steps may have up to 50 meV left. The size correction (after Kumagai and Oba) uses a static permittivity of 14.7 to 16.5 by axis.", "Only the nearest neighbours are listed, so longer bonds may be left out.", "The remaining notes are on the crystal's structure and ground state.", "The gap in r²SCAN+rVV10 is typically 20 to 30% too narrow, by our tests."], "caution": "Some of these results are doubtful; see the notes after them.", "values": {"host_band_gap_eV": 1.58, "stable_charges": [1, 0], "further_charges_may_be_stable": true, "transition_levels": [{"charges": "+1/0", "above_valence_band_eV": null, "below_conduction_band_eV": null}]}, "structure": {"cell": {"a": 19.129, "b": 6.564, "c": 12.688}, "sites": [["Sr", "8f", 0, 0.174, 0.1512], ["Sr", "16g", 0.1769, 0.1877, 0.8687], ["Al", "8d", 0.4153, 0, 0], ["As", "8f", 0, 0.2096, 0.3976], ["As", "16g", 0.1586, 0.2042, 0.6201]], "relaxed_in": "r²SCAN+rVV10", "starting_structure": "a measured one from the Crystallography Open Database"}, "ground_state": {"method": "r²SCAN+rVV10", "program": "our DFT code", "energy_above_hull_meV_per_atom": 0, "magnetic_order": "none"}, "notes_on_the_results": {"notes": ["VASP then ran HSE06 on three of the defect's structures and on the perfect cell, with the atoms held. Those are the states that were stable in r²SCAN or might become so, and the hybrid hasn't tested any other charge. The valence-band top is the perfect cell's highest level, moved by r²SCAN's step from its k-point to the true top, and the gap of 1.6 eV is HSE06's by our DFT code.", "As the Fermi level rises through the gap, the defect's charge goes from +1 to 0. (+1/0) isn't settled: at a charge of 0, the search for a trapped electron found only one that has at most a quarter of its orbital on any one atom, and whose depth this method can't give. It isn't known whether the defect can turn negative.", "Counting from the valence-band top, the study from r²SCAN+rVV10's energies, in the same gap, has (+1/0) not settled.", "At a charge of +1, it has 4 As at 2.37 to 2.40 Å, where Al had 4 As at 2.48 Å.", "These further numbers aren't settled. By HSE06's own states, at +1, 0 and −1, (+1/0) lies 0.05 eV inside the conduction band.", "The remaining notes are on the crystal's structure and ground state.", "Learned potentials relaxed some other structures of this formula and put them higher, and DFT didn't calculate them, so one may still be lower."], "on_the_method": {"known_error": "Twenty donors' levels were 0.13 eV from measured ones on average, but the eight deeper than 0.1 eV were 0.3 off and the worst 1.2."}}, "run_times": {"this_property": ["Our DFT code, r²SCAN single point (28 atoms, 12 k-points): 18 s on 4 vCPUs (AMD EPYC).", "Our DFT code, r²SCAN single point (28 atoms, 48 k-points): 16 s on 16 vCPUs (AMD EPYC).", "Our DFT code, r²SCAN single point with band energies (28 atoms, 12 k-points, bands at 31 k-points): 17 s on 16 vCPUs (AMD EPYC).", "Our DFT code, r²SCAN single point with band energies (28 atoms, 12 k-points, bands at 4 k-points): 22 s on 4 vCPUs (AMD EPYC).", "Our DFT code, HSE06 single point (28 atoms, 12 k-points): 2.5 min on 32 vCPUs (AMD EPYC).", "Our DFT code, r²SCAN single point with band energies (28 atoms, 45 k-points, bands at 4 k-points): 46 s on 4 vCPUs (Intel Xeon 6975P-C).", "Our DFT code, r²SCAN DFPT Γ-point phonons, permittivity and Born charges with their ground state (28 atoms, 45 k-points, further k-points of its own for the field's response): 18 min on 16 vCPUs (AMD EPYC).", "pydefect, finite-size charge corrections, 16 runs: 2 to 4 s each on 4 vCPUs, summing to 41 s.", "Its runs, timed or not, include those on the perfect crystal, and the semilocal search for the defect's structures."]}}